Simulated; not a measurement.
{"series": "Core levels of the products of the adsorption of the hydrogen halides on hydroxylated α-Al₂O₃(0001), with 5.1 terminal OH and 5.1 bridging OH per nm²", "what_changes": "the halogen", "about": "These values are gathered from the members' own records, and the series may have further members that aren't given here. A pair of members is compared in the methods that have both. The methods disagree on it if two put it in opposite orders, each by more than any stated margin, and it's otherwise too close to tell if one is within that margin. Signs are counted likewise. A percentage is null where the mean size is within the margin. Agreement between methods doesn't show that they're right.", "quantities": [{"quantity": "shift of the named atom's line from the free molecule's, in eV", "methods_and_checks": ["Plane-wave PAW DFT in VASP 6.6.1, as the difference of total energies with and without a core hole, corrected on a surface for the hole's periodic images. Each functional takes the same structure, which r²SCAN+rVV10 in our DFT code relaxed, mostly from a learned potential's proposal. Each element's binding energies are tied to one measured line, so the functionals' agreement on their size shows little, and it's their changes between members that test them. The runs have a frozen core, and on our test molecules r²SCAN's 2p shifts of Al, Si, P and S were on average 6 to 7% larger than all-electron PySCF's, by up to 0.6 eV, and some metals' were off by as large a share or more. A small shift whose initial- and final-state parts nearly cancel can be off by a larger one. A member with unlike atoms of an element gives the sort that its note names. Unless the quantity names an element, that atom can be of another element from one member to the next, as the one that binds comes first. Outside metals each face has its own zero, its vacuum level, so a change of binding energy between faces includes that of their potentials, and spectra wouldn't show it as it stands. Members can differ in their site and coverage, and their own records have the known errors."], "members": [{"member": "HF", "note": "1s of F, bonded to Al of the surface; counted from free HF's F bonded to H; its sort is unchecked against measurements", "r²SCAN": -3.28, "HSE06": -3.33, "PBEsol": -3.34}, {"member": "HCl", "note": "2p3/2 of Cl (which has no bond to the surface); counted from free HCl's Cl bonded to H; its sort is unchecked against measurements", "r²SCAN": -3.01, "HSE06": -3.05, "PBEsol": -3.02}, {"member": "HBr", "note": "3d5/2 of Br, bonded to Al of the surface; counted from free HBr's Br bonded to H; its sort is unchecked against measurements", "r²SCAN": -2.7, "HSE06": -2.69, "PBEsol": -2.7}], "agreement": {"margin": 0.1, "all methods": {"on_each_member's_sign": {"agree": 3, "disagree": 0}, "on_each_pair's_order": {"agree": 3, "disagree": 0}}, "HSE06 against r²SCAN": {"on_each_member's_sign": {"agree": 3, "disagree": 0}, "on_each_pair's_order": {"agree": 3, "disagree": 0}, "mean_difference": -0.0267, "mean_absolute_difference_as_percent_of_the_mean_size": 1.1, "mean_absolute_difference_in_changes_between_members_as_percent_of_their_mean_size": 10.3}, "PBEsol against r²SCAN": {"on_each_member's_sign": {"agree": 3, "disagree": 0}, "on_each_pair's_order": {"agree": 3, "disagree": 0}, "mean_difference": -0.0233, "mean_absolute_difference_as_percent_of_the_mean_size": 0.8, "mean_absolute_difference_in_changes_between_members_as_percent_of_their_mean_size": 10.3}}}, {"quantity": "shift from the substrate's own line, of a surface atom that the species has changed, in eV", "methods_and_checks": ["Plane-wave PAW DFT in VASP 6.6.1, as the difference of total energies with and without a core hole, corrected on a surface for the hole's periodic images. Each functional takes the same structure, which r²SCAN+rVV10 in our DFT code relaxed, mostly from a learned potential's proposal. Each element's binding energies are tied to one measured line, so the functionals' agreement on their size shows little, and it's their changes between members that test them. The runs have a frozen core, and on our test molecules r²SCAN's 2p shifts of Al, Si, P and S were on average 6 to 7% larger than all-electron PySCF's, by up to 0.6 eV, and some metals' were off by as large a share or more. A small shift whose initial- and final-state parts nearly cancel can be off by a larger one. A member with unlike atoms of an element gives the sort that its note names. Unless the quantity names an element, that atom can be of another element from one member to the next, as the one that binds comes first. Outside metals each face has its own zero, its vacuum level, so a change of binding energy between faces includes that of their potentials, and spectra wouldn't show it as it stands. Members can differ in their site and coverage, and their own records have the known errors."], "members": [{"member": "HF", "note": "2p3/2 of surface Al bonded to 3 O, and to F of the species; its sort is unchecked against measurements", "r²SCAN": 0.16, "HSE06": 0.21, "PBEsol": 0.25}, {"member": "HCl", "note": "1s of surface O bonded to 2 H and Al; its sort is unchecked against measurements", "r²SCAN": 3.97, "HSE06": 4.02, "PBEsol": 3.78}, {"member": "HBr", "note": "2p3/2 of surface Al bonded to 4 O, and to Br of the species; its sort is unchecked against measurements", "r²SCAN": 0.53, "HSE06": 0.56, "PBEsol": 0.56}], "agreement": {"margin": 0.1, "all methods": {"on_each_member's_sign": {"agree": 3, "disagree": 0}, "on_each_pair's_order": {"agree": 3, "disagree": 0}}, "HSE06 against r²SCAN": {"on_each_member's_sign": {"agree": 3, "disagree": 0}, "on_each_pair's_order": {"agree": 3, "disagree": 0}, "mean_difference": 0.0433, "mean_absolute_difference_as_percent_of_the_mean_size": 2.8, "mean_absolute_difference_in_changes_between_members_as_percent_of_their_mean_size": 0.5}, "PBEsol against r²SCAN": {"on_each_member's_sign": {"agree": 3, "disagree": 0}, "on_each_pair's_order": {"agree": 3, "disagree": 0}, "mean_difference": -0.0233, "mean_absolute_difference_as_percent_of_the_mean_size": 6.7, "mean_absolute_difference_in_changes_between_members_as_percent_of_their_mean_size": 7.3}}}]}